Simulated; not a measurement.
{"formula": "V12W3Mo", "space_group": "P4/mmm", "property": "relaxed structure and formation energy", "method": {"name": "r²SCAN", "program": "dft", "known_error": "On magnetic metals in our tests, it missed measured formation enthalpies by 0.08 eV per atom and volumes by 2% on average. Its competing phases and elements may have used any of our builds. Put on one zero, their energies agreed within 0.13 meV per atom in nine of ten, but about one magnetic run in fifty ended in another state."}, "notes": ["A learned potential took the relaxation's first steps, and DFT finished it. No distortion of lower symmetry was looked for, except any that an order of spins or orbitals brings, so the crystal may be unstable against one.", "The values with spin–orbit coupling rest on a further run, with no atom moved and the spins started along c. All the others leave it out.", "The hull is built from a list of measured and predicted phases of these elements, in the same method. Most of those were relaxed by a learned potential and then loosely by DFT, which in a few left the potential's cell as it was.", "In our tests the cohesive energies of 22 transition metals missed by 0.4 eV per atom on average, and a compound carries its elements' errors in proportion.", "The states at the Fermi level are averaged over about 0.1 eV.", "A label such as V1 counts that element's sites, in the structure's order.", "The formation energy is relative to bcc V, bcc W and bcc Mo.", "Our list of phases has no other structure of this formula, so none was compared.", "r²SCAN can give a metal moments that are too large, or that the real one lacks, and can choose the wrong order."], "caution": "Some of these results are doubtful; see the notes after them.", "structure": {"cell": {"a": 4.286, "c": 12.144}, "sites": [["V", "1a", 0, 0, 0], ["V", "1b", 0, 0, 0.5], ["V", "2g", 0, 0, 0.2513], ["V", "4i", 0, 0.5, 0.1259], ["V", "4i", 0, 0.5, 0.3751], ["W", "1c", 0.5, 0.5, 0], ["W", "2h", 0.5, 0.5, 0.2496], ["Mo", "1d", 0.5, 0.5, 0.5]], "relaxed_in": "r²SCAN", "before_relaxation": {"source": "a calculated one from the Alexandria database", "space_group": "P4/mmm", "cell": {"a": 4.296, "c": 12.229}, "sites": [["V", "1a", 0, 0, 0], ["V", "1b", 0, 0, 0.5], ["V", "2g", 0, 0, 0.2511], ["V", "4i", 0, 0.5, 0.1252], ["V", "4i", 0, 0.5, 0.3756], ["W", "1c", 0.5, 0.5, 0], ["W", "2h", 0.5, 0.5, 0.2498], ["Mo", "1d", 0.5, 0.5, 0.5]]}}, "values": {"formation_energy_eV_per_atom": -0.046, "energy_above_hull_meV_per_atom": 15, "cohesive_energy_eV_per_atom": 5.4, "band_gap_eV": 0.0, "states_at_fermi_level_per_eV_per_atom": 1.2, "unenhanced_sommerfeld_coefficient_mJ_per_K2_per_mol_of_atoms": 2.83, "density_g_per_cm3": 9.37, "volume_Å3_per_atom": 13.94, "magnetic_order": "ferromagnetic", "kind_of_order_is_decided_in_this_method": false, "net_moment_μB_per_formula_unit": 4.13, "formation_energy_with_spin_orbit_eV_per_atom": -0.042, "band_gap_with_spin_orbit_eV": 0.0, "states_at_fermi_level_with_spin_orbit_per_eV_per_atom": 1.19, "dimensions_of_bonding": 3, "is_polar": false, "nearest_neighbours_Å": {"V–V": 2.62, "V–W": 2.62, "V–Mo": 2.63}, "neighbours": {"V1 and V3": "10 V (8 at 2.62 to 2.63 and 2 at 3.02 to 3.05 Å) and 4 W at 3.03 Å", "V2": "10 V (8 at 2.63 and 2 at 3.02 Å) and 4 Mo at 3.03 Å", "V4": "4 W (2 at 2.62 and 2 at 2.63 Å) and 10 V (4 at 2.63, 5 at 3.03 and 1 at 3.06 Å)", "V5": "10 V (2 at 2.62, 2 at 2.63 and 6 at 3.03 Å), 2 Mo at 2.63 Å and 2 W at 2.63 Å", "W1": "12 V (8 at 2.63 and 4 at 3.03 Å) and 2 W at 3.03 Å", "W2": "12 V (4 at 2.62, 4 at 2.63 and 4 at 3.03 Å), 1 W at 3.03 Å and 1 Mo at 3.04 Å", "Mo": "12 V (8 at 2.63 and 4 at 3.03 Å) and 2 W at 3.04 Å"}, "lowest_mixture_of_other_formulas": [{"formula": "V14Mo", "space_group": "P-1", "share_of_atoms": 0.608, "formation_energy_eV_per_atom": -0.04, "structure_is_from": "our own calculations"}, {"formula": "V4W5", "space_group": "C2/m", "share_of_atoms": 0.338, "formation_energy_eV_per_atom": -0.09, "structure_is_from": "OQMD"}, {"formula": "V3Mo2", "space_group": "R-3m", "share_of_atoms": 0.055, "formation_energy_eV_per_atom": -0.121, "structure_is_by_analogy": true}], "energy_above_that_mixture_meV_per_atom": 15}, "notes_on_the_results": {"notes": ["The relaxed crystal is itself among the listed phases, one from Alexandria.", "The magnetic order is undecided, since the lowest states are too close to rank with confidence."]}, "run_times": {"relaxation_and_ground_state": ["The learned potential PET-OMat, first guess at the structure, which DFT may not use (16 atoms): 7 s on 4 vCPUs (Intel Xeon).", "r²SCAN single point, 55 runs (16 atoms): from 11 s (128 k-points, light settings) to 5.8 min (128 k-points, spin-polarised, light settings) on 4 vCPUs (AMD EPYC), summing to 53 min.", "r²SCAN single point, 11 runs: from 18 s (16 atoms, 972 k-points) to 84 s (32 atoms, 486 k-points, spin-polarised) on 16 vCPUs (AMD EPYC), summing to 8.6 min.", "r²SCAN relaxation, 4 runs: from 12 s (16 atoms, 243 k-points, 5 steps) to 2.6 min (32 atoms, 486 k-points, spin-polarised, 5 steps) on 16 vCPUs (AMD EPYC), summing to 4.3 min.", "r²SCAN single point, 6 runs (16 atoms, 128 k-points, spin-polarised, light settings): 4.2 to 8.6 min each on 4 vCPUs (AMD EPYC), summing to 37 min.", "r²SCAN single point, 3 runs (spin-polarised, light settings): from 2.7 min (16 atoms, 128 k-points) to 9.8 min (32 atoms, 64 k-points) on 16 vCPUs (AMD EPYC), summing to 19 min.", "r²SCAN single point (32 atoms, 64 k-points, spin-polarised, light settings): 6.0 min on 32 vCPUs (AMD EPYC).", "r²SCAN single point with band energies (16 atoms, 972 k-points, bands at 121 k-points, spin-polarised): 89 s on 16 vCPUs (AMD EPYC).", "r²SCAN single point with density of states (16 atoms, 147 k-points, 1,176-point k-mesh for the density of states, spin-polarised): 25 s on 16 vCPUs (AMD EPYC).", "r²SCAN+SOC single point with density of states (16 atoms, 147 k-points, 1,176-point k-mesh for the density of states): 91 s on 16 vCPUs (AMD EPYC).", "Together these used 19 vCPU-hours."]}}